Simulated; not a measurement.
{"formula": "CaLaNi8C2", "space_group": "P6/mmm", "property": "orbital make-up of the electronic states", "method": {"name": "r²SCAN, with Löwdin's projections of the states", "program": "our DFT code", "known_error": "In our tests on 61 crystals, our DFT code and VASP agreed within 0.05 eV on a centre and 1 point on a share nine times in ten, but another choice of orbitals often changes a share by 10 to 60% of itself, and typically moves a centre by 0.1 eV, or by 0.3 for an early metal's d and 0.7 for a metal's p."}, "notes": ["Our DFT code projects the states on free atoms' orbitals, made orthogonal by Löwdin's method, and our own script averages over energy, so counts and shares are approximate.", "A shell's centre is the mean energy of the middle 80% of its filled states, over all its element's atoms, and its marks are the means around their 10% and 90% points. Its count includes its share of the bonds, so a formally empty shell has one too.", "Energies are from the Fermi level, and states are counted down to −12 eV, or −17 for La 5d and C 2p. A shell may have gaps between its marks, so its centre is a mean and needn't be a level. Weight in a distant band can pull a mark far out, and the centre too.", "Densities of states are of both spins, and are converged to about 5%, except beside narrow peaks and in dips. Those at the Fermi level are averaged over about 0.1 eV, so beside a steep edge they take in its tail.", "The rest of the states lies in shells that aren't named, such as most elements' outer s, or in no orbital, as between the atoms. Most metals' empty p shells aren't projected on, so their neighbours' counts and shares take in part of that weight.", "The empty d shell of Ca is projected on for the shares, and not for the counts.", "The d shells of Ca and La are wide enough to take in part of the neighbours' states, so their weight in the filled states and at the Fermi level can be too high.", "The f shell of La is empty in the free atom, so its count is mixed in from other states, and its weight in the filled states and at the Fermi level depends much on the projection."], "structure": {"cell": {"a": 5.036, "c": 6.709}, "sites": [["Ca", "1a", 0, 0, 0], ["La", "1b", 0, 0, 0.5], ["Ni", "2d", "1/3", "2/3", 0.5], ["Ni", "6i", 0.5, 0, 0.1914], ["C", "2c", "1/3", "2/3", 0]], "relaxed_in": "r²SCAN", "starting_structure": "a calculated one, made by putting other elements into a structure from the Materials Project or the Crystallography Open Database and relaxing it with the learned potential PET-OMat"}, "values": {"filled_shells": {"La 5d": {"electrons_per_atom": 2.6, "centre_eV": -2.72, "lower_mark_eV": -4.5, "upper_mark_eV": -0.9}, "La 4f": {"electrons_per_atom": 0.3, "centre_eV": -1.72, "lower_mark_eV": -3.1, "upper_mark_eV": -0.5}, "Ni 3d": {"electrons_per_atom": 8.8, "centre_eV": -2.09, "lower_mark_eV": -4.0, "upper_mark_eV": -0.7}, "C 2p": {"electrons_per_atom": 3.6, "centre_eV": -5.65, "lower_mark_eV": -7.1, "upper_mark_eV": -2.0}}, "states_at_the_fermi_level_per_eV_per_atom": 0.65, "mean_states_per_eV_per_atom_in_ranges_from_the_fermi_level": {"−1.5 to 0 eV": 1.31, "−0.3 to 0 eV": 0.59, "0 to 0.3 eV": 0.5, "0 to 1.5 eV": 0.48}, "shares_at_the_fermi_level_percent": {"Ni 3d": 73, "C 2p": 12, "La 5d": 3, "Ca 3d": 1, "La 4f": 1, "the rest": 10}, "states_at_the_fermi_level_per_eV_per_atom_of_its_element": {"Ca 3d": 0.12, "La 5d": 0.22, "La 4f": 0.041, "Ni 3d": 0.72, "C 2p": 0.46}}, "ground_state": {"method": "r²SCAN", "program": "our DFT code", "energy_above_hull_meV_per_atom": 14, "magnetic_order": "none"}, "notes_on_the_results": {"notes": ["Within 1.5 eV of the Fermi level the density of states, per eV and atom and averaged over about 0.1 eV, is highest (2.74) at the lower end of that range. Within 1.5 eV of the Fermi level it is lowest (0.22) at +0.60 eV."]}, "run_times": {"this_property": ["Our DFT code, r²SCAN single point with density of states, 2 runs (12 atoms, 384 k-points, 2,250-point k-mesh for the density of states): 19 s each on 16 vCPUs (AMD EPYC).", "Of these, the runs added for the analysis of the shells (methods run: r²SCAN) used 5.1 vCPU-minutes.", "Of these, the runs added for the analysis of the Fermi level (methods run: r²SCAN) used 5.1 vCPU-minutes.", "A calculation may also rest on runs that weren't added for it."]}}